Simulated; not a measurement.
{"formula": "Y2Ir4Ga3Al", "space_group": "P-4m2", "property": "orbital make-up of the electronic states", "method": {"name": "r²SCAN, with Löwdin's projections of the states", "program": "our DFT code", "known_error": "In our tests on 61 crystals, our DFT code and VASP agreed within 0.05 eV on a centre and 1 point on a share nine times in ten, but another choice of orbitals often changes a share by 10 to 60% of itself, and typically moves a centre by 0.1 eV, or by 0.3 for an early metal's d and 0.7 for a metal's p."}, "notes": ["Our DFT code projects the states on free atoms' orbitals, made orthogonal by Löwdin's method, and our own script averages over energy, so counts and shares are approximate.", "A shell's centre is the mean energy of the middle 80% of its filled states, over all its element's atoms, and its marks are the means around their 10% and 90% points. Its count includes its share of the bonds, so a formally empty shell has one too.", "Energies are from the Fermi level, and states are counted down to −12 eV, or −17 for Y 4d, Ga 4s, Ga 4p and Al 3p. A shell may have gaps between its marks, so its centre is a mean and needn't be a level. Weight in a distant band can pull a mark far out, and the centre too.", "Densities of states are of both spins, and are converged to about 5%, except beside narrow peaks and in dips. Those at the Fermi level are averaged over about 0.1 eV, so beside a steep edge they take in its tail.", "The rest of the states lies in shells that aren't named, such as most elements' outer s, or in no orbital, as between the atoms. Most metals' empty p shells aren't projected on, so their neighbours' counts and shares take in part of that weight.", "The d shell of Y is wide enough to take in part of the neighbours' states, so its weight in the filled states and at the Fermi level can be too high.", "These states are calculated without spin–orbit coupling, which would split Ir 5d."], "values": {"filled_shells": {"Y 4d": {"electrons_per_atom": 1.8, "centre_eV": -2.92, "lower_mark_eV": -6.9, "upper_mark_eV": -0.4}, "Ir 5d": {"electrons_per_atom": 8.1, "centre_eV": -2.73, "lower_mark_eV": -4.8, "upper_mark_eV": -1.2}, "Ga 4s": {"electrons_per_atom": 1.1, "centre_eV": -7.41, "lower_mark_eV": -9.2, "upper_mark_eV": -3.0}, "Ga 4p": {"electrons_per_atom": 2.3, "centre_eV": -3.59, "lower_mark_eV": -6.3, "upper_mark_eV": -0.8}, "Al 3p": {"electrons_per_atom": 2.0, "centre_eV": -3.95, "lower_mark_eV": -8.0, "upper_mark_eV": -0.8}}, "states_at_the_fermi_level_per_eV_per_atom": 0.4, "mean_states_per_eV_per_atom_in_ranges_from_the_fermi_level": {"−1.5 to 0 eV": 0.53, "−0.3 to 0 eV": 0.44, "0 to 0.3 eV": 0.41, "0 to 1.5 eV": 0.47}, "shares_at_the_fermi_level_percent": {"Ir 5d": 34, "Y 4d": 23, "Ga 4p": 21, "Al 3p": 8, "Ga 4s": 4, "the rest": 10}, "states_at_the_fermi_level_per_eV_per_atom_of_its_element": {"Y 4d": 0.47, "Ir 5d": 0.34, "Ga 4s": 0.049, "Ga 4p": 0.28, "Al 3p": 0.33}}, "structure": {"cell": {"a": 4.194, "c": 10.181}, "sites": [["Y", "2g", 0, 0.5, 0.2334], ["Ir", "1a", 0, 0, 0], ["Ir", "1b", 0.5, 0.5, 0], ["Ir", "2g", 0, 0.5, 0.6323], ["Ga", "1c", 0.5, 0.5, 0.5], ["Ga", "2g", 0, 0.5, 0.8722], ["Al", "1d", 0, 0, 0.5]], "relaxed_in": "r²SCAN", "starting_structure": "a calculated one from the Alexandria database"}, "ground_state": {"method": "r²SCAN", "program": "our DFT code", "energy_above_hull_meV_per_atom": 49, "magnetic_order": "none"}, "notes_on_the_results": {"notes": ["Within 1.5 eV of the Fermi level the density of states, per eV and atom and averaged over about 0.1 eV, is highest (1.03) at the lower end of that range. Within 1.5 eV of the Fermi level it is lowest (0.32) at +1.35 eV."]}, "run_times": {"this_property": ["Our DFT code, r²SCAN single point with density of states (10 atoms, 324 k-points, 1,792-point k-mesh for the density of states): 33 s on 16 vCPUs (AMD EPYC)."]}}